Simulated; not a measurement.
{"formula": "Ag5Cu2F12", "space_group": "C2/m", "property": "lattice thermal conductivity", "of": {"temperature_K": 300}, "method": {"name": "harmonic phonons by finite displacements in r²SCAN", "program": "Our DFT code for the forces and phonopy 4.13 for the interpolation, with our own scripts for the force constants and sums", "known_error": "In our tests of r²SCAN, 11 of 136 crystals with a measured structure had an imaginary mode, and in 7 crystals whose lowest mode was at 20i to 73i cm⁻¹, VASP's lay within 9 cm⁻¹ of it."}, "notes": ["The electrons are smeared by 0.15 eV, which weakens any anomaly that comes from the Fermi surface.", "The k-points can move a metal's low modes far: in our tests a denser mesh raised one by half in one metal, and made a large imaginary one real in another.", "The spectrum is that of this magnetic state, and weak moments that the real metal lacks could hide an instability.", "Wavevectors q are in the reciprocal axes of the conventional cell.", "The remaining notes are on the crystal's structure and ground state.", "Without a U, r²SCAN can turn an insulating oxide or halide with moments into a metal.", "r²SCAN can give a metal moments that are too large, or that the real one lacks, and can choose the wrong order."], "caution": "Some of these results are doubtful; see the notes after them.", "structure": {"cell": {"a": 12.457, "b": 6.051, "c": 7.192, "beta": 107.42}, "sites": [["Ag", "2a", 0, 0, 0], ["Ag", "4i", 0.3017, 0, 0.6803], ["Ag", "4i", 0.2996, 0, 0.1144], ["Cu", "4h", 0, 0.25, 0.5], ["F", "4i", 0.0041, 0, 0.3282], ["F", "4i", 0.4963, 0, 0.6787], ["F", "8j", 0.131, 0.2329, 0.0586], ["F", "8j", 0.1577, 0.261, 0.5911]], "relaxed_in": "r²SCAN", "starting_structure": "a calculated one from the Alexandria database"}, "values": {"conductivity_W_per_m_K": null}, "ground_state": {"method": "r²SCAN", "program": "our DFT code", "energy_above_hull_meV_per_atom": 29, "magnetic_order": "ferromagnetic", "kind_of_order_is_decided_in_this_method": false}, "notes_on_the_results": {"notes": ["No conductivity was calculated, since the Boltzmann equation needs every phonon to be real.", "The imaginary modes weren't calculated again with more k-points, although too few can make one where the bands are steep.", "There are imaginary modes at 5 of the 6 wavevectors that were calculated. The lowest calculated mode is 122i cm⁻¹ at q = (1/2, 1/2, 1/2). It has 84% of its kinetic energy on F and 12% on Cu. F moves furthest. So in r²SCAN the crystal would distort at 0 K, but that functional can invent such a mode in a magnetic metal. In our test it gave a stable ferromagnet (hcp Co) a mode of about 250i cm⁻¹ in two codes, where PBEsol has a real one at 266 cm⁻¹.", "The remaining notes are on the crystal's structure and ground state.", "The magnetic order is undecided, since the lowest states are too close to rank with confidence."]}, "run_times": {"this_property": ["Our DFT code, r²SCAN single point, 150 runs (spin-polarised): from 51 s (19 atoms, 192 k-points) to 3.6 min (38 atoms, 96 k-points) on 16 vCPUs (AMD EPYC), summing to 5.7 h.", "phonopy, phonon spectrum and thermal properties from given force constants (19 atoms): 3 s on 4 vCPUs (AMD EPYC).", "phonopy, phonon density of states from given force constants (19 atoms): 2 s on 4 vCPUs (AMD EPYC).", "Together these used 92 vCPU-hours."]}}